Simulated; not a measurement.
{"formula": "MoZn2Al", "space_group": "P4/mmm", "property": "optical response and colour of a metal", "method": {"name": "r²SCAN", "program": "dft", "known_error": "In our tests on 21 metals, its reflectance near 633 nm missed the measured one by 4 percentage points in the median, but by 19 to 28 in copper, TiN and AuAl₂, and in an earlier test by 38 in VN."}, "notes": ["The spectrum is that of independent particles, without local fields or spin–orbit coupling. The free electrons' damping isn't calculated, but taken as 0.1 eV. The transitions between bands are smeared by 0.1 eV, and their lifetimes, which would smooth peaks and dips, are left out.", "A reflectance is a flat surface's at normal incidence, and the colour is that of its mirror reflection in daylight. They and ε are means over polarisations. The film is free-standing and has that mean ε, and the sunlight is AM1.5G. The sphere is far smaller than the wavelength, and a value for a range is a mean over photon energy. The dip is the lowest clear local minimum from 390 to 750 nm, and its place is only rough.", "These are the figures of the magnetic order that is given, and can change much with that order. The plasma energy and colour can be far off if the moments are false.", "The lowest plasmon is taken as the first energy at which ε₁ rises through zero with an ε₂ under 2, or under 5 if that zero is sharp. The strongest peak of energy loss can lie far higher. Over 8 eV ε₁ often grazes zero, so the plasmon can be many eV wide, and another zero could have counted. Its energy hasn't been tested against measurement."], "caution": "The crystal's structure or ground state is in some doubt; see the notes after the results.", "values": {"unscreened_plasma_energy_of_free_electrons_eV": 4.64, "least_unscreened_plasma_energy_over_polarisations_eV": 4.28, "polarisation_of_plasmon_and_onset": "across c", "lowest_plasmon_eV": 16.79, "interband_onset_eV": null, "reflectance_percent": {"450 nm": 40, "550 nm": 39, "633 nm": 42, "650 nm": 42}, "permittivity_at_633_nm": {"ε1": 4.3, "ε2": 12}, "dip_in_reflectance": {"wavelength_nm": 500, "reflectance_percent": 38}, "interband_ε2": {"0.5 eV": 26, "0.75 eV": 36, "1 eV": 19, "1.25 eV": 13, "1.5 eV": 12, "2 eV": 12, "3 eV": 13, "5 eV": 13}, "colour_CIELAB": {"L*": 69, "a*": 3, "b*": -1, "C*": 3}, "sunlight_absorbed_by_an_opaque_piece_percent": 50, "daylight_through_a_10_nm_film_percent": 36, "width_of_hyperbolic_range_eV": 0.0, "absorption_of_a_small_sphere_in_water_um2_per_um3": {"400 to 700 nm": 13, "700 to 1350 nm": 8.7}, "mean_interband_ε2_from_800_to_2500_nm": 21}, "structure": {"cell": {"a": 3.764, "c": 4.023}, "sites": [["Mo", "1a", 0, 0, 0], ["Zn", "2e", 0, 0.5, 0.5], ["Al", "1c", 0.5, 0.5, 0]], "relaxed_in": "r²SCAN", "starting_structure": "a calculated one from the Alexandria database"}, "ground_state": {"method": "r²SCAN", "program": "dft", "energy_above_hull_meV_per_atom": 75, "magnetic_order": "ferromagnetic", "kind_of_order_is_decided_in_this_method": false}, "notes_on_the_results": {"notes": ["The free electrons' plasma energy is 4.64 eV (4.8 across c and 4.3 along c). The plasmon is given for light polarised across c, where the crystal conducts best. That polarisation's ε₁ first rises through zero at 1.51 eV, but with an ε₂ of 14 that is too damped to count as a plasmon. The lowest zero that is sharp, or has little loss, is the plasmon at 16.79 eV.", "Up to 8 eV, the mean ε₂ of the transitions between bands has local peaks of 36 at 0.7 eV, 14 at 3.3 eV and 19 at 6.1 eV. For light polarised across c, the ε₂ of the transitions between bands is already over 1 at 0.3 eV, the lowest energy that is looked at, so no onset is given. A clear window, in which it stays under 1 just above the plasmon, is looked for only where the plasmon lies under 5 eV.", "At 633 nm, depending on the polarisation, it reflects 43% across c and 40% along c, a contrast of 3 points.", "The absorption of a small sphere of it in water has no strong, clear peak between 0.5 and 5 eV, but rises to 30 μm² per μm³ by 5 eV. The sphere's plasmon needs ε₁ near −3.5 and a small ε₂.", "From 1.35 eV to 1.51 eV, ε₁ is negative for one polarisation and positive for another, and that is the widest of several such stretches. But to count as hyperbolic it has to be larger in size than ε₂ in both, and no such range is 0.05 eV wide. Within that stretch it comes nearest at 1.40 eV, where ε is −1.9 + 14i across c and 1.6 + 11i along c.", "The remaining notes are on the crystal's structure and ground state.", "The magnetic order is undecided, since the lowest states are too close to rank with confidence. DFT often gives a metal weak moments that the real one lacks, so this one's may not be real."]}, "run_times": {"this_property": ["r²SCAN single point with independent-particle optics (4 atoms, 3,920 k-points, 1,960-point k-mesh for the optics, 47 bands, k·p interpolation between the k-points, spin-polarised): 70 s on 4 vCPUs (AMD EPYC)."]}}